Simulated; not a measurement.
{"formula": "MnNiAs6", "space_group": "C2/m", "property": "altermagnetism and spin splitting", "method": {"name": "r²SCAN", "program": "The DFT code and BoltzTraP2 26.3.1", "known_error": "Its classing of a given order agreed with a second analysis for all 137 antiferromagnets in our tests, and r²SCAN overstated the largest splitting by 40% in the one metal that we set against photoemission (Yang et al., arXiv:2405.12575)."}, "notes": ["The remaining notes are on the crystal's structure and ground state.", "r²SCAN can give a metal moments that are too large, or that the real one lacks, and can choose the wrong order."], "structure": {"cell": {"a": 11.842, "b": 8.405, "c": 8.417, "beta": 134.63}, "sites": [["Mn", "4e", 0.25, 0.25, 0], ["Ni", "4f", 0.25, 0.25, 0.5], ["As", "4i", 0.1557, 0, 0.5067], ["As", "4i", 0.1498, 0, 0.7968], ["As", "8j", -0.0025, 0.352, 0.6508], ["As", "8j", 0.1478, 0.1534, 0.151]], "relaxed_in": "r²SCAN", "starting_structure": "a calculated one from the Alexandria database"}, "values": {"is_altermagnet": true, "largest_spin_moment_within_a_sphere_μB": 2.73, "wave_type": "d", "mean_splitting_in_the_top_1_eV_of_filled_states_eV": 0.121, "mean_splitting_in_the_bottom_1_eV_of_empty_states_eV": 0.085, "largest_splitting_in_those_filled_states_eV": 0.538, "largest_spin_polarisation_of_a_current_percent": null, "is_clearly_below_other_sorts_of_order": null, "best_other_order_less_best_altermagnet_meV_per_magnetic_atom": 20}, "ground_state": {"method": "r²SCAN", "program": "dft", "energy_above_hull_meV_per_atom": 30, "magnetic_order": "antiferromagnetic"}, "notes_on_the_results": {"notes": ["In the calculated order, spins are opposed in all of the Mn–Mn pairs at 4.20 Å and in all at 5.92 Å. The real crystal's pattern can be another.", "It is an altermagnet, of d-wave type. No translation or inversion takes one spin's atoms to the other's, but a twofold rotation does. So the two spins' bands are split, with a sign that changes across two surfaces through Γ. Of the orders that were searched, the best that isn't an altermagnet lies 20 meV per Mn higher. That compares the best order of each sort on the structure and k-points of the search's rougher runs, and so leaves out what each gains by relaxing. An order that alternates from cell to cell is no altermagnet. For each of the 5 distinct ways to double the cell, the one that is most like this order was also run, with no atom moved from this order's own relaxed structure. The lowest of those, which alternates across the (001) planes, lies 48 meV per Mn higher. The energy that is given for the best other order counts the lowest of the doubled cells too.", "The splittings leave out spin–orbit coupling, and are between each band and the same band of the other spin at its k-point. A mean splitting is over a mesh of 251 k-points that is skewed to keep off the planes where symmetry allows no splitting. The largest splitting found in the top 1 eV of the filled states is 0.54 eV, between −0.37 and +0.17 eV from the Fermi level, at a point near k = (0.33, 0.56, 0). Bands are paired in order of energy, which understates a splitting where they cross. By BoltzTraP2, at 300 K and with one relaxation time for both spins, a current is polarised by 5% at most, which is less than the k-mesh resolves. Here k is in the reciprocal axes of the conventional cell."]}, "run_times": {"this_property": ["r²SCAN single point with band energies (16 atoms, 288 k-points, bands at 125 k-points, spin-polarised): 80 s on 16 vCPUs (AMD EPYC).", "BoltzTraP2, band interpolation and Boltzmann transport for one spin (16 atoms, 6 bands, 365 irreducible k-points): 2 s on 16 vCPUs (AMD EPYC).", "r²SCAN single point, 6 runs (spin-polarised): from 36 s (16 atoms, 192 k-points) to 1.7 min (32 atoms, 96 k-points) on 16 vCPUs, summing to 7.0 min.", "Together these used 2.2 vCPU-hours."]}}